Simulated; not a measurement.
{"formula": "PtSnSe", "space_group": "Pca2_1", "property": "elastic stiffness", "method": {"name": "r²SCAN, from the stresses under strains of about 1% with the atoms relaxed, at 0 K", "program": "dft", "known_error": "In our tests of r²SCAN on semiconductors and insulators without moments, the bulk modulus was typically 6% from the measured one (167 crystals), and the shear modulus 4%, mostly too high (57)."}, "notes": ["The constants are the independent ones, in Voigt's notation, with x along a and y in the plane of a and b.", "The first three moduli are a polycrystal's, as Hill's means of Reuss's and Voigt's bounds, and they give the sound speeds and the Debye temperature. The hydrostatic bulk modulus is a single crystal's, in the limit of zero pressure. The minimum conductivity is Cahill's estimate of what vibrations alone would carry in the same solid fully disordered, at high temperature, and isn't the crystal's.", "An elastically stable crystal can still have unstable vibrations.", "The values leave out spin–orbit coupling."], "caution": "The crystal's structure or ground state is in some doubt; see the notes after the results.", "values": {"bulk_modulus_GPa": 117, "shear_modulus_GPa": 61.8, "young_modulus_GPa": 157, "poisson_ratio": 0.27, "elastically_stable": true, "elastic_constants_GPa": {"C11": 219, "C12": 66.8, "C13": 64.4, "C22": 222, "C23": 61.9, "C33": 222, "C44": 52.0, "C55": 53.4, "C66": 52.5}, "density_g_per_cm3": 10.3, "hydrostatic_bulk_modulus_GPa": 117, "bulk_modulus_bounds_GPa": [117, 117], "shear_modulus_bounds_GPa": [60.6, 62.9], "universal_anisotropy_index": 0.19, "bulk_over_shear_modulus": 1.89, "young_moduli_along_x_y_z_GPa": [189, 192, 194], "linear_compressibilities_along_x_y_z_per_TPa": [2.84, 2.85, 2.88], "longitudinal_sound_speed_km_per_s": 4.38, "transverse_sound_speed_km_per_s": 2.44, "mean_sound_speed_km_per_s": 2.72, "debye_temperature_K": 293, "minimum_lattice_thermal_conductivity_W_per_m_K": 0.68}, "structure": {"cell": {"a": 6.319, "b": 6.335, "c": 6.297}, "sites": [["Pt", "4a", 0.0009, 0.2457, 0], ["Sn", "4a", 0.1207, 0.6276, 0.1201], ["Se", "4a", 0.1223, 0.1286, 0.3783]], "relaxed_in": "r²SCAN", "starting_structure": "a calculated one from the Materials Cloud three-dimensional crystals database, as copied in the data set Massive Atomic Diversity"}, "ground_state": {"method": "r²SCAN", "program": "dft", "energy_above_hull_meV_per_atom": 0, "magnetic_order": "none"}, "notes_on_the_results": {"notes": ["The remaining notes are on the crystal's structure and ground state.", "In r²SCAN, a gap as narrow as this crystal's is often half the real one, or less."]}, "run_times": {"this_property": ["r²SCAN relaxation in a fixed cell for the elastic constants, 6 runs (12 atoms, 200 k-points, 4 steps): 38 to 48 s each on 16 vCPUs (AMD EPYC), summing to 4.5 min."]}}